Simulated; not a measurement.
{"formula": "MgFeRh4Ga2", "space_group": "P4/mmm", "property": "plasma frequency and Fermi velocity", "method": {"name": "r²SCAN", "program": "The DFT code and BoltzTraP2 26.3.1", "known_error": "In our tests on 28 metals, its plasma frequencies missed the measured ones by 13% in the median and were mostly too high, most of all in the magnets Fe and FeSn, at 1.7 and 2.6 times the measured."}, "notes": ["BoltzTraP2 interpolated the bands from 189 irreducible k-points. The sums over the Fermi surface are at 300 K, without spin–orbit coupling. The plasma frequency is Drude's, unscreened. All electrons are taken to have one mean free path λ, which isn't calculated. Correlations that make electrons heavier are left out.", "These are the figures of the magnetic order that is given, and can change much with that order.", "The remaining notes are on the crystal's structure and ground state.", "r²SCAN can give a metal moments that are too large, or that the real one lacks, and can choose the wrong order."], "structure": {"cell": {"a": 4.252, "c": 6.022}, "sites": [["Mg", "1a", 0, 0, 0], ["Fe", "1d", 0.5, 0.5, 0.5], ["Rh", "4i", 0, 0.5, 0.2568], ["Ga", "1b", 0, 0, 0.5], ["Ga", "1c", 0.5, 0.5, 0]], "relaxed_in": "r²SCAN", "starting_structure": "a calculated one from the Open Quantum Materials Database"}, "values": {"plasma_frequency_eV": 4.15, "rms_fermi_velocity_1e5_m_per_s": 7.69, "resistivity_times_mean_free_path_1e-16_ohm_m2": 23.4, "lowest_plasma_frequency_eV": 3.66, "highest_plasma_frequency_eV": 4.38, "resistivity_times_mean_free_path_along_best_axis_1e-16_ohm_m2": 21.0, "resistivity_times_mean_free_path_along_worst_axis_1e-16_ohm_m2": 30.6, "spin_polarisation_of_current_percent": 40}, "ground_state": {"method": "r²SCAN", "program": "dft", "energy_above_hull_meV_per_atom": 0, "magnetic_order": "ferromagnetic"}, "notes_on_the_results": {"notes": ["The plasma frequency is 4.38 eV in the ab plane and 3.66 along c, with a root mean square of 4.15.", "The resistivity times λ is 21.0 × 10⁻¹⁶ Ω m² in the ab plane and 30.6 along c, with a harmonic mean of 23.4.", "The mean plasma frequency is 3.47 eV for the majority spin and 2.28 eV for the minority spin, which add in squares. In these sums the two spins have 0.07 and 0.08 states per eV and atom, with root-mean-square velocities of 9.47 and 5.74 × 10⁵ m/s. With one relaxation time, the current's spin polarisation is 40%, in favour of the majority spin."]}, "run_times": {"this_property": ["r²SCAN single point with band energies, 3 runs (8 atoms, 768 k-points, spin-polarised): from 11 s (bands at 75 k-points) to 23 s (bands at 320 k-points) on 16 vCPUs (AMD EPYC), summing to 52 s.", "BoltzTraP2, band interpolation and Boltzmann transport, 2 runs (8 atoms, 13 bands): 20 s (75 irreducible k-points) and 21 s (189 irreducible k-points) on 4 vCPUs (AMD EPYC).", "Together these used 17 vCPU-minutes."]}}